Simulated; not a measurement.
{"material": "amorphous Al₅₁B₄₉ oxide", "family": "silicate glasses and oxynitrides", "design": {"base": "Al", "second": "B", "second_percent": 49, "third": null, "third_percent": 0, "fourth": null, "fourth_percent": 0, "nitrogen": 0}, "nominal_atomic_percent": {"Al": 20.4, "B": 19.6, "O": 60.0}, "method": "One cell of this glass, which learned potentials quenched from the melt and DFT then relaxed. One cell's values scatter about the glass's. Springs kept the hot anions from pairing. So fast a quench leaves more disorder than a real glass has, and the composition may really crystallise or unmix. VASP then calculated the cells in r²SCAN+rVV10 at one k-point, without spin. A learned potential proposes how the ions follow a strain or a field, and directions in which it slides are pinned. That can leave one cell's modulus a fifth too high. The moduli are Voigt's averages, an upper bound. Neighbours are counted within 1.32 times the cation's usual distance to its three nearest anions, and their means are over the cations. The mean bond length averages each kind of bond's median. The formation energy is from the elements' crystals and molecules, with no correction. The electrons' responses are plain r²SCAN's. The spectrum is of independent electrons on a finer mesh, with the empty bands raised by HSE06's shift. Tauc's line is fitted where α is 30,000 to 200,000 per cm, and no gap is given where it ends well below the cells' lowest transitions. The index is at 633 nm, from ε∞ in a finite field, with that spectrum's dispersion.", "check_against_measurements": {"summary": "Against measurements on dense films and bulk glasses of oxides and oxynitrides, this method's mean error, and its root-mean-square error in a change, were: density 1% low and 5% (45 cases); Young's modulus 18% low and 21% (29 cases); index 1% high and 3% (34 cases); dielectric constant κ 3% low and 37% (76 cases); Tauc gap 13% low and 23% (31 cases, and 1 with no value). Over amorphous materials of all sorts, they were 1% high and 2% for 50 bond lengths, and 1% high and 13% for 53 coordination numbers. No formation energy or thermal conductivity was compared.", "properties": {"density": {"bar": "met", "least_change_taken_as_resolved": "12%"}, "Young's modulus": {"bar": "missed, with an error in a change of 21% (23% among films), against a bar of 11% and 64% for predicting no change", "least_change_taken_as_resolved": "26%"}, "refractive index": {"bar": "missed, with an error in a change of 4.1% among films, against a bar of 3.5% and 19% for predicting no change", "least_change_taken_as_resolved": "7%"}, "dielectric constant κ": {"bar": "missed, with an error in a change of 37% (45% among films), against a bar of 15% and 90% for predicting no change", "least_change_taken_as_resolved": "57%"}, "Tauc gap": {"bar": "missed, with an error in a change of 23%, against a bar of 9% and 39% for predicting no change", "least_change_taken_as_resolved": "26%"}, "mean bond length": {"bar": "missed, with an error in a change of 2.7% among films, against a bar of 2% and 22% for predicting no change", "least_change_taken_as_resolved": "4%"}, "mean coordination number": {"bar": "missed, with an error in a change of 13% (15% among films), against a bar of 10% and 69% for predicting no change", "least_change_taken_as_resolved": "17%"}}}, "atoms_in_the_cell": {"Al": 20, "B": 20, "O": 60}, "density_g_per_cm3": 2.506, "youngs_modulus_gpa": 69.706, "mean_coordination": 3.8, "mean_bond_length_angstrom": 1.63, "formation_energy_ev_per_atom": -2.85, "bulk_modulus_gpa": 50.166, "shear_modulus_gpa": 27.477, "failures": [], "structure_from_the_learned_potential": {"cubic_cell_side_angstrom": 10.436, "positions_angstrom": {"Al": [[2.059, 8.366, 8.667], [10.21, 4.74, 9.425], [3.763, 0.379, 2.546], [9.584, 1.485, 4.415], [3.533, 4.612, 4.735], [4.767, 1.912, 4.847], [2.722, 8.071, 4.439], [4.244, 6.274, 7.59], [6.997, 1.374, 2.825], [7.449, 2.01, 6.367], [7.77, 3.527, 0.38], [5.713, 2.23, 8.83], [0.292, 4.43, 4.738], [2.199, 8.675, 1.654], [7.139, 7.821, 6.783], [9.911, 10.218, 1.927], [1.551, 5.004, 2.19], [0.16, 7.431, 3.41], [10.238, 2.673, 0.667], [8.423, 0.823, 9.129]], "B": [[7.809, 7.29, 4.037], [2.003, 2.702, 9.229], [1.532, 2.027, 2.084], [9.547, 0.057, 6.777], [0.513, 8.576, 6.146], [7.629, 6.933, 9.582], [5.82, 6.496, 2.589], [6.157, 10.153, 6.064], [8.185, 9.103, 0.01], [1.974, 2.116, 4.859], [1.101, 6.649, 10.273], [6.919, 4.329, 2.748], [3.616, 3.682, 7.494], [8.106, 3.552, 4.612], [6.349, 0.266, 0.188], [2.783, 0.336, 10.042], [4.622, 8.43, 6.024], [3.474, 6.305, 2.956], [9.082, 4.375, 6.902], [6.243, 4.962, 9.399]], "O": [[7.242, 5.668, 10.023], [3.586, 6.446, 4.443], [7.13, 9.606, 6.802], [4.552, 6.871, 2.236], [7.235, 9.939, 9.742], [2.737, 1.785, 2.521], [7.527, 4.601, 3.91], [7.152, 3.102, 2.034], [1.592, 7.942, 0.038], [0.978, 3.3, 1.968], [3.608, 4.824, 6.663], [0.939, 8.325, 7.35], [1.887, 3.581, 4.857], [4.909, 3.593, 4.648], [5.233, 1.072, 3.323], [5.929, 1.083, 6.018], [0.232, 6.408, 9.258], [0.417, 5.604, 3.443], [2.663, 1.742, 9.946], [0.875, 1.398, 4.505], [7.966, 7.792, 0.166], [8.886, 7.545, 3.269], [9.011, 1.16, 6.083], [4.665, 2.85, 7.63], [7.283, 1.786, 8.125], [9.012, 4.259, 8.235], [7.435, 2.24, 4.469], [6.22, 5.258, 2.077], [5.316, 9.387, 5.317], [2.223, 7.125, 2.636], [0.728, 3.101, 9.625], [0.535, 8.915, 2.379], [8.81, 0.65, 3.042], [6.554, 7.249, 3.42], [0.975, 7.938, 4.944], [8.668, 1.969, 0.025], [3.185, 7.106, 8.567], [7.894, 7.215, 5.387], [6.687, 0.252, 1.466], [1.412, 5.558, 0.581], [7.677, 7.252, 8.301], [5.411, 0.997, 10.007], [3.306, 8.472, 6.033], [3.113, 9.327, 3.203], [3.117, 1.53, 5.236], [10.106, 4.95, 6.251], [9.356, 4.266, 0.523], [3.168, 4.888, 2.837], [2.456, 3.47, 8.202], [0.564, 1.17, 1.462], [3.092, 10.173, 0.875], [8.031, 3.734, 6.137], [6.293, 3.618, 9.823], [5.38, 5.396, 8.542], [9.607, 0.1, 8.111], [10.007, 9.561, 5.893], [9.263, 9.791, 0.376], [9.492, 3.267, 4.24], [5.339, 7.448, 6.711], [2.527, 10.026, 8.986]]}}, "structure_relaxed_by_dft": {"cubic_cell_side_angstrom": 10.437, "positions_angstrom": {"Al": [[2.078, 8.38, 8.659], [10.219, 4.741, 9.444], [3.778, 0.372, 2.542], [9.591, 1.49, 4.417], [3.535, 4.618, 4.731], [4.77, 1.916, 4.859], [2.721, 8.075, 4.436], [4.251, 6.279, 7.588], [6.992, 1.379, 2.831], [7.453, 2.005, 6.376], [7.768, 3.549, 0.381], [5.71, 2.217, 8.823], [0.29, 4.439, 4.742], [2.204, 8.683, 1.642], [7.15, 7.811, 6.789], [9.911, 10.22, 1.93], [1.541, 4.999, 2.178], [0.173, 7.434, 3.397], [10.233, 2.671, 0.673], [8.427, 0.817, 9.143]], "B": [[7.813, 7.301, 4.024], [2.011, 2.716, 9.242], [1.533, 2.02, 2.092], [9.553, 0.06, 6.784], [0.517, 8.573, 6.149], [7.639, 6.912, 9.581], [5.817, 6.505, 2.571], [6.16, 10.152, 6.068], [8.178, 9.096, 0.013], [1.978, 2.124, 4.883], [1.089, 6.661, 10.266], [6.916, 4.33, 2.753], [3.629, 3.69, 7.496], [8.1, 3.556, 4.622], [6.337, 0.262, 0.19], [2.811, 0.34, 10.035], [4.626, 8.431, 6.021], [3.468, 6.313, 2.94], [9.079, 4.377, 6.917], [6.23, 4.944, 9.399]], "O": [[7.249, 5.638, 10.021], [3.587, 6.451, 4.433], [7.131, 9.596, 6.806], [4.545, 6.881, 2.216], [7.229, 9.935, 9.746], [2.733, 1.764, 2.54], [7.523, 4.609, 3.917], [7.159, 3.104, 2.038], [1.6, 7.953, 0.029], [0.986, 3.297, 1.966], [3.623, 4.832, 6.653], [0.95, 8.325, 7.353], [1.888, 3.597, 4.861], [4.907, 3.595, 4.621], [5.232, 1.069, 3.337], [5.928, 1.085, 6.028], [0.208, 6.42, 9.258], [0.42, 5.605, 3.442], [2.664, 1.743, 9.949], [0.878, 1.413, 4.515], [7.956, 7.78, 0.165], [8.901, 7.564, 3.266], [9.015, 1.163, 6.084], [4.67, 2.848, 7.622], [7.286, 1.769, 8.132], [9.021, 4.255, 8.253], [7.435, 2.238, 4.472], [6.211, 5.256, 2.076], [5.309, 9.397, 5.314], [2.212, 7.133, 2.632], [0.73, 3.105, 9.636], [0.545, 8.927, 2.376], [8.815, 0.653, 3.044], [6.561, 7.26, 3.39], [0.977, 7.938, 4.941], [8.666, 1.981, 0.024], [3.19, 7.106, 8.569], [7.88, 7.214, 5.376], [6.677, 0.259, 1.47], [1.398, 5.561, 0.571], [7.687, 7.225, 8.297], [5.394, 0.986, 9.998], [3.306, 8.468, 6.029], [3.126, 9.324, 3.199], [3.123, 1.554, 5.287], [10.097, 4.955, 6.25], [9.364, 4.269, 0.54], [3.16, 4.892, 2.828], [2.472, 3.499, 8.224], [0.556, 1.168, 1.466], [3.11, 10.175, 0.874], [8.024, 3.732, 6.152], [6.287, 3.597, 9.82], [5.359, 5.392, 8.556], [9.612, 0.105, 8.12], [10.006, 9.557, 5.897], [9.252, 9.794, 0.385], [9.495, 3.273, 4.247], [5.346, 7.455, 6.718], [2.577, 10.029, 8.972]]}}, "run_times": ["melt and quench on the learned potential PET-MAD-S 1.6, 6 runs (100 atoms): 5,063 to 7,289 s each on 4 vCPUs (AMD EPYC, Intel Xeon).", "r²SCAN+rVV10 relaxation in VASP, 6 runs (100 atoms): 172 to 395 s each on 16 vCPUs (AMD EPYC, Intel Xeon).", "r²SCAN response to a field in VASP, 4 runs (100 atoms): 541 to 691 s each on 16 vCPUs (Intel Xeon).", "r²SCAN+rVV10 force constants in VASP, 4 runs (100 atoms): 383 to 854 s each on 16 vCPUs (AMD EPYC, Intel Xeon).", "r²SCAN+rVV10 elastic constants in VASP, 5 runs (100 atoms): 502 to 876 s each on 16 vCPUs (AMD EPYC, Intel Xeon).", "HSE06 levels in VASP, 4 runs (100 atoms): 81 to 134 s each on 16 vCPUs (AMD EPYC, Intel Xeon).", "r²SCAN optical spectrum in VASP, 4 runs (100 atoms): 277 to 333 s each on 16 vCPUs (AMD EPYC, Intel Xeon).", "r²SCAN+rVV10 elastic constants in VASP, with no result: 786 s on 16 vCPUs (AMD EPYC)."]}